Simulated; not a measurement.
{"formula": "Pb3MgCl8", "space_group": "R-3m", "property": "spin–orbit splittings at the band edges", "method": {"name": "r²SCAN with spin–orbit coupling", "program": "dft", "known_error": "In our tests on 11 semiconductors with no atom heavier than tellurium, r²SCAN's split-off energies were typically 5% under the measured ones (in Carrier and Wei, arXiv:cond-mat/0403409), while its gaps are usually too narrow, and its spin splittings have had only one test against measurement (Sakano et al., arXiv:1205.3005)."}, "notes": ["The bands, and so the gap, were made self-consistent with spin–orbit coupling, with no atom moved.", "The crystal has an inversion, which with time reversal keeps every level twofold, so no band's spins are split.", "The ground state's gap with the coupling is from another run, whose band edges were sought in another way.", "Coordinates of k are in the reciprocal axes of the conventional cell.", "The remaining notes are on the crystal's structure and ground state.", "Without spin–orbit coupling, the gap in r²SCAN+rVV10 of a halide of Tl or Pb is typically about 10% too narrow.", "With spin–orbit coupling a gap in r²SCAN+rVV10 is usually too narrow, so it needn't be nearer the real one than the gap without."], "values": {"r²SCAN_gap_without_the_coupling_eV": 3.6, "r²SCAN_gap_with_the_coupling_eV": 3.13, "valence_top_at": "zone-boundary point k = (0, 0.5, 1)", "conduction_bottom_at": "near k = (0, 0, 0.25)", "valence_spin_splitting_meV": 0, "valence_spin_splitting_coefficient_α_eV_Å": 0, "conduction_spin_splitting_meV": 0, "conduction_spin_splitting_coefficient_α_eV_Å": 0}, "structure": {"cell": {"a": 8.358, "c": 17.096}, "sites": [["Pb", "9d", 0.5, 0, 0.5], ["Mg", "3b", 0, 0, 0.5], ["Cl", "6c", 0, 0, 0.2553], ["Cl", "18h", 0.1477, 0.8523, 0.5821]], "relaxed_in": "r²SCAN+rVV10", "starting_structure": "a calculated one from the Alexandria database"}, "ground_state": {"method": "r²SCAN+rVV10", "program": "dft", "energy_above_hull_meV_per_atom": 92, "magnetic_order": "none"}, "notes_on_the_results": {"notes": ["Without the coupling, the valence edge at the zone-boundary point k = (0, 0.5, 1) has three levels within 215 meV. With it, the second pair of levels there lies 181 meV lower than the first, and the third 215 meV lower. The closest fit to one threefold level has a split-off energy of under 1 meV. That doesn't count as a value, since unrelated levels can fit so small an energy by chance.", "Without the coupling, the conduction edge isn't a threefold level that lies clear of the other bands, so it gets no split-off energy."]}, "run_times": {"this_property": ["r²SCAN single point, 2 runs (12 atoms): 7 s (3×3×3 k-mesh) and 15 s (5×5×5 k-mesh) on 4 vCPUs (Intel Xeon).", "r²SCAN single point with band energies, 2 runs (12 atoms, 3×3×3 k-mesh): 26 s (bands at 43 k-points) and 26 s (bands at 33 k-points) on 4 vCPUs (Intel Xeon).", "r²SCAN+SOC single point with band energies (12 atoms, 3×3×3 k-mesh, with a search for the band edges over many further k-points): 8 s on 16 vCPUs (Intel Xeon).", "Together these used 7.1 vCPU-minutes."]}}